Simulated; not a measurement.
{"material": "amorphous Ca₀.₆Hf₀.₄O₁.₄ on InAs", "family": "amorphous insulators on silicon, germanium and other cubic channels", "design": {"channel": "InAs", "host": "Ca", "guest": "Hf", "share": 0.4, "nitrogen": 0}, "what": "one cell of amorphous Ca₀.₆Hf₀.₄O₁.₄", "formula": "Ca27Hf18O63", "method": "Quenched from the melt with the learned potential PET-MAD, which also gave the vibrations, and relaxed with its cell in r²SCAN (our DFT code). The gap with vibrations is from one snapshot, so its difference from the gap at rest is noisy. A gap is at Γ. It passes over one filled level for every 20 anions, and up to as many empty ones that are spread over fewer than ten atoms. The optical permittivity is from r²SCAN in VASP.", "check_against_measurements": {"summary": "This method failed its check, against internal photoemission from one group on 12 channels and photoemission from seven groups on silicon. Between channels, a change in the insulator's conduction edge over the channel's valence edge was 0.68 eV off (root mean square), where 0.5 was allowed and predicting no change gives 0.70. A change of insulator was 0.69 eV off for electrons, against 0.64, and 0.87 for holes, against 0.92. Without silica, both were about twice as far off as predicting no change. Against internal photoemission, the conduction edges of insulators other than silica lay 0.5 eV too low on silicon, on average, and 0.5 eV too high on germanium. Barriers for holes were 0.7 eV too high on average, and Al₂O₃'s and HfO₂'s on silicon 0.9 to 2.3 eV too high. Nine of the alloy channels weren't compared, SiGe among them. The channel's gap, which the barrier for electrons subtracts, is unchecked, as are the density, the permittivity and the bonds.", "properties": {}}, "caveats": ["By our own rule, a cell is partly crystallised if its cations' strongest Bragg peak is over half a perfect crystal's. Glassy ones have 0.15 to 0.4 of it, and some lie between.", "The hybrid's gaps of these glasses can miss those of real films by about 2 eV either way. Silica's is 9.9 eV against a measured 8.9 (Afanas'ev and Stesmans, 2000)."], "quench_ps": 13.8, "partly_crystallised": false, "density_g_cm3": 5.412, "optical_permittivity_zz": 3.411, "gap_ev": {"r2scan": 4.069, "hse06": 5.067, "dielectric_dependent_pbe0": 6.189, "dielectric_dependent_pbe0_with_vibrations": 5.948}, "cations": {"Ca": {"anions_around": 5.778, "median_bond_angstrom": 2.367}, "Hf": {"anions_around": 5.556, "median_bond_angstrom": 2.084}}, "largest_force_left_ev_angstrom": 0.021, "structure_from_learned_potential": {"lattice_angstrom": [[11.868, 0.0, 0.0], [0.0, 11.868, 0.0], [0.0, 0.0, 11.868]], "sites_fractional": [["Hf", 0.2011, 0.4479, 0.0358], ["Ca", 0.8081, 0.0386, 0.1136], ["Hf", 0.292, 0.8943, 0.2192], ["O", 0.9525, 0.6786, 0.0762], ["Ca", 0.643, 0.1592, 0.4266], ["O", 0.0999, 0.1157, 0.5035], ["Ca", 0.0976, 0.9727, 0.9985], ["Hf", 0.5458, 0.2417, 0.9988], ["O", 0.0238, 0.291, 0.9027], ["O", 0.6257, 0.3576, 0.8883], ["O", 0.0597, 0.5283, 0.9403], ["Ca", 0.3045, 0.4413, 0.5878], ["O", 0.9166, 0.0097, 0.7039], ["O", 0.2414, 0.6001, 0.4927], ["O", 0.6122, 0.6847, 0.1434], ["O", 0.7364, 0.5233, 0.4517], ["Hf", 0.8241, 0.9245, 0.3818], ["O", 0.0548, 0.5732, 0.364], ["Ca", 0.3697, 0.0071, 0.9323], ["Ca", 0.7281, 0.3237, 0.1812], ["Ca", 0.5324, 0.0501, 0.2089], ["Ca", 0.1114, 0.9325, 0.4459], ["O", 0.9588, 0.0946, 0.0017], ["O", 0.8228, 0.7496, 0.3588], ["Hf", 0.982, 0.248, 0.0738], ["O", 0.8067, 0.512, 0.1773], ["O", 0.8866, 0.6384, 0.5815], ["Ca", 0.5868, 0.8056, 0.0043], ["Ca", 0.5818, 0.0281, 0.7537], ["O", 0.3513, 0.7862, 0.3395], ["O", 0.2404, 0.0047, 0.3307], ["O", 0.227, 0.4325, 0.8529], ["O", 0.0176, 0.8258, 0.897], ["O", 0.0728, 0.7832, 0.5535], ["O", 0.679, 0.4201, 0.6586], ["Hf", 0.8183, 0.1113, 0.6276], ["O", 0.4225, 0.3811, 0.7355], ["Ca", 0.8895, 0.492, 0.3396], ["O", 0.0734, 0.4754, 0.6252], ["Ca", 0.9822, 0.1473, 0.3399], ["Ca", 0.8699, 0.4364, 0.6003], ["O", 0.7891, 0.6026, 0.9571], ["O", 0.8321, 0.09, 0.4572], ["O", 0.8446, 0.3503, 0.0253], ["O", 0.4991, 0.0306, 0.4027], ["Hf", 0.279, 0.1767, 0.139], ["Ca", 0.3198, 0.1416, 0.4297], ["O", 0.3722, 0.216, 0.2683], ["O", 0.8963, 0.4608, 0.7859], ["O", 0.7927, 0.7684, 0.7968], ["O", 0.2853, 0.2964, 0.0206], ["Ca", 0.1294, 0.3815, 0.3064], ["Hf", 0.5053, 0.7345, 0.2633], ["O", 0.7039, 0.9796, 0.2831], ["O", 0.5463, 0.3707, 0.1055], ["O", 0.8744, 0.2029, 0.1979], ["O", 0.1851, 0.7869, 0.1604], ["O", 0.5835, 0.7614, 0.4125], ["O", 0.2562, 0.0109, 0.0945], ["O", 0.9189, 0.2481, 0.6493], ["Hf", 0.5183, 0.7478, 0.7438], ["Ca", 0.4379, 0.4043, 0.2634], ["O", 0.4866, 0.8771, 0.6238], ["O", 0.4604, 0.4865, 0.4838], ["Ca", 0.2932, 0.2529, 0.8289], ["Ca", 0.1291, 0.7011, 0.9995], ["Ca", 0.795, 0.7066, 0.1836], ["O", 0.1151, 0.2085, 0.1859], ["O", 0.0409, 0.4161, 0.1254], ["O", 0.4855, 0.1734, 0.8374], ["O", 0.4347, 0.129, 0.0622], ["O", 0.2238, 0.3154, 0.4698], ["O", 0.7576, 0.8636, 0.5318], ["Ca", 0.4109, 0.6742, 0.5058], ["Hf", 0.5689, 0.3026, 0.7314], ["Ca", 0.3832, 0.5402, 0.849], ["Hf", 0.08, 0.6194, 0.5214], ["O", 0.6287, 0.6783, 0.6319], ["O", 0.4594, 0.8742, 0.156], ["O", 0.5048, 0.8859, 0.8557], ["Hf", 0.0814, 0.2714, 0.5521], ["O", 0.1448, 0.2764, 0.7096], ["O", 0.9705, 0.9576, 0.318], ["O", 0.2833, 0.588, 0.0102], ["O", 0.7731, 0.8586, 0.0438], ["O", 0.6291, 0.3315, 0.35], ["Ca", 0.624, 0.5287, 0.0266], ["Ca", 0.0448, 0.1286, 0.7961], ["Ca", 0.9329, 0.8228, 0.6828], ["Hf", 0.5792, 0.9181, 0.4981], ["O", 0.2581, 0.4511, 0.1991], ["O", 0.9768, 0.3376, 0.4292], ["O", 0.6534, 0.0447, 0.5823], ["O", 0.5562, 0.6456, 0.8783], ["O", 0.4344, 0.5926, 0.2758], ["O", 0.5553, 0.2644, 0.5621], ["Ca", 0.7374, 0.5841, 0.7736], ["Ca", 0.8167, 0.3023, 0.8468], ["O", 0.3872, 0.6624, 0.7038], ["O", 0.2068, 0.0686, 0.8684], ["Ca", 0.2411, 0.6287, 0.2796], ["Hf", 0.9129, 0.5106, 0.0384], ["Hf", 0.8673, 0.7655, 0.9435], ["Hf", 0.0659, 0.42, 0.7976], ["Hf", 0.7466, 0.6888, 0.5029], ["Hf", 0.6048, 0.4172, 0.4946], ["O", 0.7093, 0.1759, 0.7489], ["O", 0.6605, 0.1553, 0.0777]]}, "structure_after_r2scan": {"lattice_angstrom": [[11.446, 0.315, 0.23], [0.315, 11.901, -0.061], [0.23, -0.061, 11.96]], "sites_fractional": [["Hf", 0.2171, 0.443, 0.0357], ["Ca", 0.8032, 0.0502, 0.1075], ["Hf", 0.2787, 0.8945, 0.193], ["O", 0.9476, 0.6871, 0.0728], ["Ca", 0.6667, 0.1564, 0.3985], ["O", 0.1266, 0.1082, 0.4941], ["Ca", 0.0956, 0.9734, 0.9592], ["Hf", 0.5109, 0.2511, 0.0157], ["O", 0.0247, 0.2963, 0.9001], ["O", 0.5853, 0.3663, 0.8941], ["O", 0.0676, 0.5293, 0.942], ["Ca", 0.2926, 0.4427, 0.5878], ["O", 0.8902, 0.0159, 0.7121], ["O", 0.2354, 0.6058, 0.4881], ["O", 0.5997, 0.6879, 0.1509], ["O", 0.7404, 0.5182, 0.4681], ["Hf", 0.8444, 0.9152, 0.3835], ["O", 0.0433, 0.5625, 0.3705], ["Ca", 0.3765, 0.019, 0.9089], ["Ca", 0.7144, 0.3302, 0.1786], ["Ca", 0.5349, 0.042, 0.2126], ["Ca", 0.1537, 0.9181, 0.4441], ["O", 0.9552, 0.1037, 0.9939], ["O", 0.8329, 0.7411, 0.3605], ["Hf", 0.9795, 0.2536, 0.0704], ["O", 0.8009, 0.5257, 0.1795], ["O", 0.8795, 0.6435, 0.5942], ["Ca", 0.5718, 0.7974, 0.0024], ["Ca", 0.6815, 0.9821, 0.8104], ["O", 0.3196, 0.8113, 0.34], ["O", 0.2551, 0.0393, 0.2855], ["O", 0.24, 0.4185, 0.8511], ["O", 0.015, 0.8183, 0.8829], ["O", 0.0591, 0.791, 0.5395], ["O", 0.6758, 0.4222, 0.6818], ["Hf", 0.7973, 0.126, 0.6271], ["O", 0.4225, 0.3431, 0.6969], ["Ca", 0.8813, 0.4773, 0.3344], ["O", 0.078, 0.4872, 0.6298], ["Ca", 0.9961, 0.1367, 0.3302], ["Ca", 0.8727, 0.4396, 0.6074], ["O", 0.7813, 0.615, 0.9566], ["O", 0.8333, 0.0765, 0.4618], ["O", 0.8361, 0.3626, 0.0277], ["O", 0.5135, 0.0367, 0.4179], ["Hf", 0.2832, 0.1562, 0.1504], ["Ca", 0.3295, 0.1444, 0.4227], ["O", 0.3886, 0.2183, 0.2623], ["O", 0.8972, 0.4708, 0.7909], ["O", 0.7746, 0.7942, 0.8021], ["O", 0.3163, 0.2883, 0.0276], ["Ca", 0.1315, 0.3813, 0.3025], ["Hf", 0.492, 0.7438, 0.2758], ["O", 0.7317, 0.9754, 0.2755], ["O", 0.5356, 0.3851, 0.1166], ["O", 0.8722, 0.2067, 0.1997], ["O", 0.1877, 0.7721, 0.1459], ["O", 0.5812, 0.7681, 0.415], ["O", 0.2412, 0.0031, 0.0675], ["O", 0.918, 0.2464, 0.6428], ["Hf", 0.4951, 0.7498, 0.7422], ["Ca", 0.4374, 0.4123, 0.285], ["O", 0.4466, 0.8568, 0.6098], ["O", 0.4644, 0.4757, 0.4937], ["Ca", 0.2924, 0.2412, 0.8115], ["Ca", 0.1375, 0.6964, 0.9867], ["Ca", 0.7854, 0.718, 0.1879], ["O", 0.1148, 0.2156, 0.1782], ["O", 0.039, 0.4185, 0.1231], ["O", 0.4832, 0.1743, 0.8538], ["O", 0.4361, 0.1012, 0.0661], ["O", 0.2286, 0.3167, 0.4617], ["O", 0.7572, 0.8624, 0.5302], ["Ca", 0.4088, 0.6695, 0.511], ["Hf", 0.5745, 0.2799, 0.7439], ["Ca", 0.4072, 0.5133, 0.8354], ["Hf", 0.0671, 0.6237, 0.5211], ["O", 0.6217, 0.6896, 0.6335], ["O", 0.4521, 0.8721, 0.1567], ["O", 0.508, 0.8848, 0.8503], ["Hf", 0.0855, 0.2617, 0.5436], ["O", 0.1428, 0.2814, 0.6989], ["O", 0.0016, 0.9457, 0.3284], ["O", 0.3024, 0.5737, 0.9971], ["O", 0.7563, 0.8762, 0.0312], ["O", 0.6344, 0.3364, 0.3577], ["Ca", 0.6081, 0.534, 0.0301], ["Ca", 0.0294, 0.1395, 0.784], ["Ca", 0.9227, 0.8332, 0.6775], ["Hf", 0.5739, 0.9229, 0.5257], ["O", 0.2593, 0.4623, 0.1983], ["O", 0.9787, 0.3249, 0.4242], ["O", 0.6392, 0.0249, 0.6352], ["O", 0.5489, 0.6473, 0.8729], ["O", 0.4243, 0.6052, 0.3035], ["O", 0.6461, 0.2419, 0.5699], ["Ca", 0.7332, 0.6, 0.7725], ["Ca", 0.8068, 0.3237, 0.8525], ["O", 0.3746, 0.647, 0.7075], ["O", 0.2025, 0.0689, 0.8384], ["Ca", 0.2256, 0.6362, 0.2852], ["Hf", 0.9111, 0.5194, 0.0414], ["Hf", 0.8606, 0.77, 0.9416], ["Hf", 0.0717, 0.4249, 0.7988], ["Hf", 0.7432, 0.6906, 0.501], ["Hf", 0.6171, 0.4077, 0.5125], ["O", 0.7213, 0.1756, 0.7822], ["O", 0.6446, 0.169, 0.0941]]}, "run_times": ["r²SCAN and HSE06 on the channel's crystal in our DFT code (8 atoms): 52 s on 16 vCPUs (AMD EPYC).", "melt, quench and vibrations of the glass with PET-MAD, 6 runs (108 atoms): 1,564 to 2,542 s each on 4 vCPUs (AMD EPYC).", "r²SCAN relaxation of the glass in our DFT code, 6 runs (108 atoms): 190 to 633 s each on 16 vCPUs (AMD EPYC, Intel Xeon).", "levels of the glass in our DFT code, once with HSE06 and twice with dielectric-dependent PBE0, 6 runs (108 atoms): 453 to 905 s each on 16 vCPUs (AMD EPYC, Intel Xeon).", "melt and quench of the insulator on the channel with PET-MAD, 10 runs (256 atoms): 740 to 1,369 s each on 16 vCPUs (AMD EPYC, Intel Xeon).", "r²SCAN relaxation of the stack in our DFT code, 10 runs (256 atoms): 409 to 1,221 s each on 16 vCPUs (AMD EPYC, Intel Xeon)."]}